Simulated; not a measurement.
{"step": "cyclo[C(O)CH2CHCHCHCHCHCH]* + O* → cyclo[C(O)CHCHCHCHCHCHCH]* + OH*", "face": "Cu(111)", "about": "Part of a network of reactions for the thermal atomic layer deposition of Cu on itself. The slab was cut from the crystal at rev-vdW-DF2's lattice (a = 3.608 Å), and is 6.2 Å thick, with its lowest 50% of atoms held. In rev-vdW-DF2's tests of this slab with Cl, CO and an adatom, a finer k-mesh than the energies' moved an energy of adsorption by up to 0.02 eV (1.4%), a wider cell (where the site was the same) by 0.03 eV (2.2%), and more held layers by 0.04 eV (3.0%), where the percentages are of those energies' mean size.", "method": "Plane-wave PAW DFT in our DFT code. rev-vdW-DF2 made the structures and vibrations, from starts that learned potentials proposed, and r²SCAN+rVV10, optB88-vdW and RPBE are single points on those structures. optB88-vdW is close kin to rev-vdW-DF2, so their agreement shows little, and RPBE has no dispersion, so it binds large fragments too weakly. A star marks what is adsorbed. Each fragment is alone in its cell on a clean face, where a film that grows is crowded and rough. Energies are electronic, with no zero-point energy unless they say so. The slab is Cu100, with its lowest 50 atoms held, in a cell of 1.41 nm² by 22.5 Å, with a dipole correction. Its k-mesh is 2×2 shifted for structures and 3×3 shifted for energies, which are extrapolated from a Gaussian smearing of 0.2 eV. Each energy had a search for lower electronic states. rev-vdW-DF2's also tested for a magnet, and the other methods have spin only where it found one. Wavenumbers are with the slab held still, so by the reduced mass the stretch of a bond to one of its atoms is too low, by up to about half where that atom is much the lighter. Reactants and products are each at their lowest found, and apart, from runs that aren't among those timed here. Atoms count as bonded within 1.22 times the sum of their covalent radii plus 0.1 Å, and hollows of different stacking aren't told apart.", "search": "The learned potential PET-MAD began 18 scans and 40 guesses with the bonds half made, and refined the lowest, which it also tried at 24 other places. Another learned potential climbed from 32 copies of the lowest tops. DFT tried 4 of the lowest paths, and a lower one may exist. Moves between sites and conformers are taken to be faster than the step. One calculator jumped between all these structures, which is the likely cause of any warning on its trajectory's energy.", "known_errors": ["Against 15 barriers of small molecules on Ru, Rh, Ir and NiAl, derived from measurements (three are those of functionals that match molecular beams, one of them RPBE), the mean absolute error was 0.41 eV (46% of the mean size) in rev-vdW-DF2, 0.50 (55%) in r²SCAN+rVV10, 0.35 (39%) in optB88-vdW and 0.16 (18%) in RPBE. On average rev-vdW-DF2 put the 7 from the gas 0.56 eV (77%) too low, the 5 splittings on the surface 0.29 eV (31%) too low and the 3 recombinations 0.28 eV (22%) too high. In rev-vdW-DF2, 29 differences between them of over 0.2 eV (0.87 on average) were 58% off, and 86% had the right sign. So rev-vdW-DF2 missed our pass mark (0.2 eV and 25%, with differences under 50% off and 85% right in sign). RPBE met it. Trends between faces are barely tested. No measured case had a halogen, a precursor or a large ligand, or was on Mo or a silicide.", "A random 162 steps were searched again on PET-MAD alone, about three times as hard and from another seed. In rev-vdW-DF2 its top was over 0.1 eV lower (about 14% of a typical barrier) in 24, and that much higher in 11. Only 10 of the lower ones were converged saddles that lead to the products, and those were at most 0.5 eV lower.", "As a test of the program alone, VASP made r²SCAN+rVV10 single points on the same structures for 1099 steps of smaller fragments without spin. Its barriers differed from our DFT code's by a mean 0.004 eV (0.6% of their mean size), and by at most 0.03."], "outcome": "The top is a saddle that was converged on DFT's forces, with a negative curvature along its mode. DFT relaxations from its two sides gave the structures before and after it. Those could stop at 0.05 eV/Å, so either may be a shelf and no true minimum.", "top_above_the_reactants_eV": {"rev-vdW-DF2": 0.7, "r²SCAN+rVV10": 0.83, "optB88-vdW": 0.71, "RPBE": 0.61, "range": "0.22 eV, 31% of their mean size (0.13 eV without RPBE)"}, "reaction_energy_eV": {"rev-vdW-DF2": -0.39, "r²SCAN+rVV10": -0.51, "optB88-vdW": -0.34, "RPBE": -0.3, "range": "0.21 eV, 55% of their mean size (0.17 eV without RPBE)", "signs": "agree"}, "rates": {"about": "By transition-state theory, at kT/h over the highest in free energy of the top and the two sides, with no tunnelling, diffusion or count of equivalent paths. Where two fragments meet, a constant is per site, and is to be multiplied by both coverages. The adsorbate's atoms vibrate harmonically on a rigid slab, with imaginary modes and those under 50 cm⁻¹ raised to that, which understates the entropy of what is loosely bound.", "°C": [200, 300, 400], "forward": {"rev-vdW-DF2_zero_point_change_to_the_top_eV": -0.13, "rev-vdW-DF2_prefactor_over_the_top_at_300_°C_per_s": "7.2e+12", "log10_rate_constant_per_s": {"rev-vdW-DF2": [6.8, 7.9, 8.7], "r²SCAN+rVV10": [5.4, 6.8, 7.7], "optB88-vdW": [6.6, 7.8, 8.6], "RPBE": [7.7, 8.6, 9.3], "range": [2.3, 1.8, 1.6], "range_without_RPBE": [1.4, 1.1, 1.0]}}, "backward": {"rev-vdW-DF2_zero_point_change_to_the_top_eV": -0.11, "rev-vdW-DF2_prefactor_over_the_top_at_300_°C_per_s": "4.2e+12", "log10_rate_constant_per_s": {"rev-vdW-DF2": [2.2, 4.0, 5.2], "r²SCAN+rVV10": [-0.4, 1.8, 3.4], "optB88-vdW": [2.6, 4.3, 5.5], "RPBE": [4.1, 5.6, 6.6], "range": [4.5, 3.8, 3.2], "range_without_RPBE": [3.0, 2.5, 2.1]}}}, "in_rev-vdW-DF2": {"apart": {"cyclo[C(O)CH2CHCHCHCHCHCH]*": "O to 2 Cu; C to 1 Cu (×4)", "O*": "O to 3 Cu", "OH*": "O to 3 Cu", "cyclo[C(O)CHCHCHCHCHCHCH]*": "O to 2 Cu; C to 1 Cu (×8)"}, "along_the_path": {"before": {"eV_against_the_top_on_the_structures_mesh": -0.43, "parting_C15–H16_Å": 1.1, "forming_H16–O18_Å": 3.71, "bonded": "O to 1 Cu; C to 1 Cu (×3); O to 3 Cu"}, "top": {"eV_against_the_top_on_the_structures_mesh": 0.0, "parting_C15–H16_Å": 1.27, "forming_H16–O18_Å": 1.35, "bonded": "O to 1 Cu; C to 2 Cu; C to 1 Cu (×3); O to 3 Cu"}, "after": {"eV_against_the_top_on_the_structures_mesh": -0.65, "parting_C15–H16_Å": 2.29, "forming_H16–O18_Å": 0.97, "bonded": "O to 1 Cu; C to 1 Cu (×4); O to 3 Cu"}}, "at_the_top": {"bonds_to_the_slab_Å": {"O1–Cu(s)": [2.03], "C3–Cu(s)": [2.35, 2.37], "C5–Cu(s)": [2.24], "C7–Cu(s)": [2.27], "C9–Cu(s)": [2.21], "O18–Cu(s)": [1.93, 1.93, 1.93]}, "own_bonds_Å": {"O1–C2": 1.31, "C2–C3": 1.44, "C3–C5": 1.45, "C5–C7": 1.4, "C7–C9": 1.44, "C9–C11": 1.44, "C11–C13": 1.38, "C2–C15": 1.48, "C13–C15": 1.45, "C15–H16": 1.27}, "bader_charge_e": -1.49, "bader_charges_e": {"O1": -1.09, "C2": 0.67, "C3": -0.18, "C5": -0.09, "C7": -0.08, "C9": -0.12, "C11": -0.04, "C13": -0.02, "C15": -0.13, "O18": -1.02}, "work_function_eV": {"clean": 5.04, "with_it": 4.52}, "d_band_centre_of_the_bonded_atoms_when_clean_eV": -2.45, "largest_move_of_a_slab_atom_Å": 0.17, "wavenumbers_cm-1": "954i 51 79 97 122 185 194 223 262 290 303 326 349 364 454 482 516 544 608 674 683 742 766 771 791 830 860 875 917 936 956 983 1092 1158 1207 1223 1241 1262 1277 1300 1358 1385 1392 1418 1433 1479 1544 2802 2987 2988 3020 3023 3034 3041", "structure_Å": "O1 0.00 0.00 1.95; C2 0.97 0.81 2.28; C3 2.31 0.38 1.96; H4 2.29 -0.73 1.93; C5 3.63 0.87 2.26; H6 4.35 0.08 2.50; C7 4.17 2.16 2.28; H8 5.24 2.20 2.50; C9 3.55 3.46 2.20; H10 4.30 4.26 2.25; C11 2.30 3.92 2.76; H12 2.30 5.00 2.95; C13 1.20 3.27 3.27; H14 0.55 3.93 3.87; C15 0.53 2.01 3.02; H16 -0.37 2.45 2.23; H17 -0.16 1.70 3.82; O18 -1.10 2.86 1.17; Cu(s) 0.10 -0.86 0.11; Cu(s) 2.71 -0.82 -0.03; Cu(s) 1.49 1.41 -0.01; Cu(s) 4.07 1.42 0.14; Cu(s) 2.75 3.69 0.15; Cu(s) -1.19 1.32 0.00; Cu(s) -2.49 3.68 0.10; Cu(s) 0.22 3.69 0.03"}}, "notes": ["Whatever has over nine atoms other than H is in a wider cell than the rest. Each energy is taken against its own cell's clean slab."], "run_times": ["a search for a fragment's poses with the learned potential PET-MAD (117 atoms): 1,330 s on 16 vCPUs (AMD EPYC).", "a search for a step's saddles with the learned potential PET-MAD (118 atoms): 2,091 s on 16 vCPUs (AMD EPYC).", "rev-vdW-DF2 search for a saddle and its ends in our DFT code, with the learned potential PET-MAD choosing the steps, 2 runs (118 atoms): 1,295 to 2,143 s each on 16 vCPUs (AMD EPYC).", "rev-vdW-DF2 relaxation of a slab in our DFT code (100 atoms): 52 s on 16 vCPUs (AMD EPYC).", "rev-vdW-DF2 single point on a slab in our DFT code, with a search for lower electronic states, 3 runs (100 to 118 atoms): 53 to 980 s each on 16 vCPUs (AMD EPYC, Intel Xeon).", "r²SCAN+rVV10 single point on a slab in our DFT code, with a search for lower electronic states, 2 runs (100 to 118 atoms): 388 to 452 s each on 16 vCPUs (AMD EPYC, Intel Xeon).", "optB88-vdW single point on a slab in our DFT code, with a search for lower electronic states, 2 runs (100 to 118 atoms): 107 to 138 s each on 16 vCPUs (AMD EPYC, Intel Xeon).", "RPBE single point on a slab in our DFT code, with a search for lower electronic states, 2 runs (100 to 118 atoms): 48 to 99 s each on 16 vCPUs (AMD EPYC).", "searches for saddles and their ends with a learned potential, and not DFT (118 atoms): 23 s on one shared H100.", "rev-vdW-DF2 force constants of an adsorbate by finite differences in our DFT code, 3 runs (118 atoms): 1,301 to 4,213 s each on 16 vCPUs (AMD EPYC, Intel Xeon)."]}